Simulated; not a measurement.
{"formula": "Sr2AuZn7", "space_group": "P-4m2", "property": "orbital make-up of the electronic states", "method": {"name": "r²SCAN, with Löwdin's projections of the states", "program": "our DFT code", "known_error": "In our tests on 61 crystals, our DFT code and VASP agreed within 0.05 eV on a centre and 1 point on a share nine times in ten, but another choice of orbitals often changes a share by 10 to 60% of itself, and typically moves a centre by 0.1 eV, or by 0.3 for an early metal's d and 0.7 for a metal's p."}, "notes": ["Our DFT code projects the states on free atoms' orbitals, made orthogonal by Löwdin's method, and our own script averages over energy, so counts and shares are approximate.", "A shell's centre is the mean energy of the middle 80% of its filled states, over all its element's atoms, and its marks are the means around their 10% and 90% points. Its count includes its share of the bonds, so a formally empty shell has one too.", "In our tests against measurement (in arXiv:1505.05245 and arXiv:2007.11150), r²SCAN put the d states of Zn and Cd 1.6 to 3.2 eV too high.", "Energies are from the Fermi level, and states are counted down to −12 eV, or −17 for Zn 3d. A shell may have gaps between its marks, so its centre is a mean and needn't be a level. Weight in a distant band can pull a mark far out, and the centre too.", "Densities of states are of both spins, and are converged to about 5%, except beside narrow peaks and in dips. Those at the Fermi level are averaged over about 0.1 eV, so beside a steep edge they take in its tail.", "The empty d shell of Sr is projected on for the shares, and not for the counts.", "The d shell of Sr is wide enough to take in part of the neighbours' states, so its weight at the Fermi level can be too high.", "These states are calculated without spin–orbit coupling, which would split Au 5d."], "caution": "Some of these results are doubtful; see the notes after them.", "structure": {"cell": {"a": 4.401, "c": 10.492}, "sites": [["Sr", "2g", 0, 0.5, 0.2505], ["Au", "1a", 0, 0, 0], ["Zn", "1b", 0.5, 0.5, 0], ["Zn", "1c", 0.5, 0.5, 0.5], ["Zn", "1d", 0, 0, 0.5], ["Zn", "2g", 0, 0.5, 0.6245], ["Zn", "2g", 0, 0.5, 0.8685]], "relaxed_in": "r²SCAN", "starting_structure": "a calculated one from the Alexandria database"}, "values": {"filled_shells": {"Au 5d": {"electrons_per_atom": 9.8, "centre_eV": -4.83, "lower_mark_eV": -6.3, "upper_mark_eV": -3.8}, "Zn 3d": {"electrons_per_atom": 10.0, "centre_eV": -7.41, "lower_mark_eV": -7.8, "upper_mark_eV": -6.9}}, "states_at_the_fermi_level_per_eV_per_atom": 0.51, "mean_states_per_eV_per_atom_in_ranges_from_the_fermi_level": {"−1.5 to 0 eV": 0.4, "−0.3 to 0 eV": 0.51, "0 to 0.3 eV": 0.48, "0 to 1.5 eV": 0.39}, "shares_at_the_fermi_level_percent": {"Sr 4d": 37, "Au 5d": 1, "Zn 3d": 1, "the rest": 61}, "states_at_the_fermi_level_per_eV_per_atom_of_its_element": {"Sr 4d": 0.96, "Au 5d": 0.065, "Zn 3d": 0.007}}, "ground_state": {"method": "r²SCAN", "program": "our DFT code", "energy_above_hull_meV_per_atom": 55, "magnetic_order": "none"}, "notes_on_the_results": {"notes": ["Within 1.5 eV of the Fermi level the density of states, per eV and atom and averaged over about 0.1 eV, is highest (0.52) at −0.15 eV. Within 1.5 eV of the Fermi level it is lowest (0.28) at the lower end of that range.", "The rest of the states lies in shells that aren't named, such as most elements' outer s, or in no orbital, as between the atoms. At the Fermi level it is so large that the named shells are a poor description. Most metals' empty p shells aren't projected on, so their neighbours' counts and shares take in part of that weight."]}, "run_times": {"this_property": ["Our DFT code, r²SCAN single point with density of states, 2 runs (10 atoms, 256 k-points, 1,575-point k-mesh for the density of states): 27 to 32 s each on 16 vCPUs (AMD EPYC).", "Of these, the runs added for the analysis of the shells (methods run: r²SCAN) used 7.2 vCPU-minutes.", "Of these, the runs added for the analysis of the Fermi level (methods run: r²SCAN) used 8.5 vCPU-minutes.", "A calculation may also rest on runs that weren't added for it."]}}